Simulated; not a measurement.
{"formula": "Ni3Bi2S2", "space_group": "C2/m", "property": "optical response and colour of a metal", "method": {"name": "r²SCAN", "program": "dft", "known_error": "In our tests on 21 metals, its reflectance near 633 nm missed the measured one by 4 percentage points in the median, but by 19 to 28 in copper, TiN and AuAl₂, and in an earlier test by 38 in VN."}, "notes": ["The spectrum is that of independent particles, without local fields or spin–orbit coupling. The free electrons' damping isn't calculated, but taken as 0.1 eV. The transitions between bands are smeared by 0.1 eV, and their lifetimes, which would smooth peaks and dips, are left out.", "A reflectance is a flat surface's at normal incidence, and the colour is that of its mirror reflection in daylight. They and ε are means over polarisations. The film is free-standing and has that mean ε, and the sunlight is AM1.5G. The sphere is far smaller than the wavelength, and a value for a range is a mean over photon energy.", "The lowest plasmon is taken as the first energy at which ε₁ rises through zero with an ε₂ under 2, or under 5 if that zero is sharp. The strongest peak of energy loss can lie far higher. Over 8 eV ε₁ often grazes zero, so the plasmon can be many eV wide, and another zero could have counted. Its energy hasn't been tested against measurement.", "The remaining notes are on the crystal's structure and ground state.", "A measured crystal that otherwise matches it is reported with a distortion to a lower symmetry, which the calculated one lacks."], "structure": {"cell": {"a": 11.111, "b": 8.07, "c": 8.059, "beta": 45.48}, "sites": [["Ni", "4e", 0.25, 0.25, 0], ["Ni", "4g", 0, 0.2309, 0], ["Ni", "4i", 0.2286, 0, 0.2883], ["Bi", "4i", 0.0032, 0, 0.2438], ["Bi", "4i", 0.4922, 0, 0.7819], ["S", "8j", 0.2274, 0.2691, 0.2893]], "relaxed_in": "r²SCAN", "starting_structure": "a measured one from the Crystallography Open Database"}, "values": {"unscreened_plasma_energy_of_free_electrons_eV": 3.77, "least_unscreened_plasma_energy_over_polarisations_eV": 3.14, "polarisation_of_plasmon_and_onset": "in the direction in which the crystal conducts best", "lowest_plasmon_eV": 19.34, "interband_onset_eV": null, "reflectance_percent": {"450 nm": 50, "550 nm": 50, "633 nm": 52, "650 nm": 53}, "permittivity_at_633_nm": {"ε1": -0.72, "ε2": 17}, "interband_ε2": {"0.5 eV": 41, "0.75 eV": 36, "1 eV": 27, "1.25 eV": 25, "1.5 eV": 24, "2 eV": 17, "3 eV": 13, "5 eV": 7.0}, "plasmonic_quality_−ε1/ε2_at_633_nm": 0.04, "colour_CIELAB": {"L*": 76, "a*": 0, "b*": 0, "C*": 1}, "sunlight_absorbed_by_an_opaque_piece_percent": 45, "daylight_through_a_10_nm_film_percent": 26, "width_of_hyperbolic_range_eV": 0.0, "absorption_of_a_small_sphere_in_water_um2_per_um3": {"400 to 700 nm": 16, "700 to 1350 nm": 5.4}, "mean_interband_ε2_from_800_to_2500_nm": 30}, "ground_state": {"method": "r²SCAN", "program": "dft", "energy_above_hull_meV_per_atom": 0, "magnetic_order": "none"}, "notes_on_the_results": {"notes": ["The free electrons' plasma energy is 3.77 eV (4.2 at 12° from a, 3.9 along b and 3.1 at 32° from c). The plasmon is given for light polarised in the direction in which the crystal conducts best. That polarisation's ε₁ first rises through zero at 1.94 eV, but with an ε₂ of 17 that is too damped to count as a plasmon. The lowest zero that is sharp, or has little loss, is the plasmon at 19.34 eV.", "For light polarised in the direction in which the crystal conducts best, the ε₂ of the transitions between bands is already over 1 at 0.3 eV, the lowest energy that is looked at, so no onset is given. A clear window, in which it stays under 1 just above the plasmon, is looked for only where the plasmon lies under 5 eV.", "At 633 nm, by axis, ε is −1.8 + 19i along b, −0.73 + 16i at 24° from c and 0.35 + 17i at 21° from a. Depending on the polarisation, the reflectance runs from 51 to 55%, a contrast of 4 points.", "The absorption of a small sphere of it in water has no strong, clear peak between 0.5 and 5 eV, but rises to 66 μm² per μm³ by 5 eV. The sphere's plasmon needs ε₁ near −3.5 and a small ε₂.", "From 2.29 eV to 3.97 eV, ε₁ is negative for one polarisation and positive for another, and that is the widest of several such stretches. But to count as hyperbolic it has to be larger in size than ε₂ in both, and no such range is 0.05 eV wide. Within that stretch it comes nearest at 3.16 eV, where ε is −3.4 + 12i at 23° from a and 2.1 + 11i at 22° from c.", "The remaining notes are on the crystal's structure and ground state.", "The crystal's relaxation began in space group C2/m with 28 atoms in the primitive cell, and ended within 0.03 Å of a smaller cell in that group.", "Spin–orbit coupling takes the ground state's density of states at the Fermi level from 0.29 to 0.39 per eV per atom."]}, "run_times": {"this_property": ["r²SCAN single point with independent-particle optics (14 atoms, 252 k-points, 106 empty bands): 60 min on 16 vCPUs (AMD EPYC)."]}}